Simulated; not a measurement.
{"formula": "La3Mg2Au3Sn", "space_group": "Amm2", "property": "Mössbauer parameters", "of": {"nucleus": "119Sn"}, "method": {"name": "r²SCAN", "program": "dft", "known_error": "In our tests its isomer shifts missed 27 measured ones by 0.12 mm/s on average, and its splittings were typically a quarter off, and too large for tin(II)."}, "notes": ["The parameters are for atoms at rest. Velocities are for the γ ray of 23.87 keV. The splitting has the sign of eQVzz, for the excited level's tabulated quadrupole moment Q of −132 mb (Stone, IAEA, INDC(NDS)-0833, 2021).", "The isomer shift is against CaSnO₃ or SnO₂, from the density at the nucleus by a straight line that is fitted to the measured shifts of 27 sites. How well it ranks similar crystals hasn't been tested.", "Spin–orbit coupling is left out, which can move the gradients at and beside Au and Sn. In our tests it moved some heavy elements' by next to nothing, and Bi's in Bi₂Se₃ by over half."], "structure": {"cell": {"a": 4.36, "b": 13.253, "c": 7.892}, "sites": [["La", "2a", 0, 0, 0], ["La", "4d", 0, 0.2023, 0.3694], ["Mg", "4e", 0.5, 0.119, 0.6966], ["Au", "2a", 0, 0, 0.6049], ["Au", "4e", 0.5, 0.1722, 0.0642], ["Sn", "2b", 0.5, 0, 0.3395]], "relaxed_in": "r²SCAN", "starting_structure": "a guess, made by putting other elements into another crystal's structure, and relaxing or resizing it with learned potentials"}, "values": {"sites": {"Sn": {"isomer_shift_mm_per_s": 1.91, "quadrupole_splitting_mm_per_s": -0.99, "Vzz_1e21_V_per_m2": 11.8, "asymmetry": 0.21, "Vzz_axis": "along c"}}}, "ground_state": {"method": "r²SCAN", "program": "dft", "energy_above_hull_meV_per_atom": 0, "magnetic_order": "none"}, "notes_on_the_results": {"notes": ["By Löwdin's projections, Sn's valence shell holds 1.51 s and 3.37 p electrons, of which the p orbital along the axis of Vzz holds 1.11 electrons, and the two across it 1.13 each on average. These counts move charge from anions to cations, so they compare only between sites with like neighbours, and to about 0.03 electron. In our tests an imbalance of under 0.2 electron followed the gradient poorly. In a few test crystals an s electron was worth about +3.6 mm/s of shift, and a p electron −0.4."]}, "run_times": {"this_property": ["r²SCAN single point with electric field gradients, 2 runs (9 atoms): 24 s (864 k-points) and 43 s (1,792 k-points) on 16 vCPUs (AMD EPYC).", "r²SCAN single point (9 atoms, 384 k-points): 60 s on 4 vCPUs (AMD EPYC).", "Together these used 22 vCPU-minutes."]}}